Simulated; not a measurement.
{"fragment": "TaF", "formula": "TaF", "covered_by": "Cl*, 6 in the cell, or 3.9 a nm²", "face": "TaSi₂(10-12)", "about": "Part of a network of reactions for the thermal atomic layer deposition of TaSi2 on itself. The slab was cut from the crystal at rev-vdW-DF2's lattice (a = 4.800, c = 6.586 Å), and is 7.6 Å thick, with its lowest 52% of atoms held and Si outermost. In rev-vdW-DF2 it had the lowest surface energy of 24 endings of 6 low-index faces that aren't polar, each in its smallest cell, at chemical potentials midway between those of the film's equilibria with its two neighbouring solids. In rev-vdW-DF2's tests of this slab with Cl, CO and an adatom, a finer k-mesh than the energies' moved an energy of adsorption by up to 0.009 eV (0.6%), a wider cell (where the site was the same) by 0.01 eV (0.7%), and more held layers by 0.06 eV (3.8%), where the percentages are of those energies' mean size.", "method": "Plane-wave PAW DFT in our DFT code. rev-vdW-DF2 made the structures and vibrations, from starts that learned potentials proposed, and r²SCAN+rVV10, optB88-vdW and RPBE are single points on those structures. optB88-vdW is close kin to rev-vdW-DF2, so their agreement shows little. RPBE has no dispersion, so it binds large fragments too weakly, to the slab and to each other. A star marks what is adsorbed. Energies are electronic, with no zero-point energy unless they say so. PET-MAD ran with D3 dispersion. The slab is Ta27Si60, with its lowest 45 atoms held, in a cell of 1.53 nm² by 22.5 Å, with a dipole correction. Its k-mesh is 2×2 shifted for structures and 3×3 shifted for energies, which are extrapolated from a Gaussian smearing of 0.2 eV. Each energy had a search for lower electronic states. rev-vdW-DF2's also tested for a magnet, and the other methods have spin only where it found one. In a bond or a structure the slab's atoms are marked (s) and the layer's (l), and z is from the slab's highest atom under the layer alone. Atoms count as bonded within 1.22 times the sum of their covalent radii plus 0.1 Å, and hollows of different stacking aren't told apart. Wavenumbers are with the slab held still, so by the reduced mass the stretch of a bond to one of its atoms is too low, by up to about half where that atom is much the lighter. The layer is held still too, so the stretch of a heavy atom's bond to one of its light atoms can be several times too low. The layer's copies are spectators, and whatever the equation names is added to them. Every structure has that same count, which stay whole on the slab but are arranged anew, and its energy is taken against the layer alone, as its own search arranged it, which needn't be the lowest way. What is added can squeeze the spectators into the rest of a small cell, which can cost more than on a wide face at this coverage. Only a metal atom that is added, bare or in a complex, may bond to spectators, and not if one of its ligands is their like. Any other bond to one counts as another species, and so as another step. Whether such a layer would form, or last at a process's temperature, isn't tested here.", "the_layer_alone_in_rev-vdW-DF2": {"copies_by_their_bonds": {"Cl to 1 Si and 1 Ta": 5, "Cl to 1 Si": 1}}, "known_errors": ["Against 9 binding energies of H, O and small molecules on Ru, Rh and Ir, derived from measurements, the mean absolute error was 0.33 eV (29% of the mean size) in rev-vdW-DF2, 0.49 (43%) in r²SCAN+rVV10, 0.33 (29%) in optB88-vdW and 0.29 (25%) in RPBE. In rev-vdW-DF2, all of them were too strong. RPBE's error is mostly that of NH₃ and two alkanes, which it binds too weakly or not at all. In rev-vdW-DF2, 7 differences between them of over 0.2 eV (0.61 on average) were 25% off, and 100% had the right sign. So rev-vdW-DF2 missed our pass mark (0.2 eV and 25%, with differences under 50% off and 85% right in sign). Trends between faces are barely tested. No measured case had a halogen, a precursor or a large ligand, or was on Mo or a compound.", "In all 26 whole reactions that were checked against tabulated enthalpies (of metal halides, carbonyls and RuO₄), all four methods put the way from the gaseous precursor to the film too far uphill, by a mean 1.6 to 1.9 eV a molecule (47% to 57% of the mean size). Their spread doesn't show this error, and how it's shared among the steps is unknown.", "That check is of clean faces. Among spectators only two values were checked, water's binding among O on Ru and CO's barrier to burning among O on Rh (with 0.44 of a layer, against the measured 0.5), and the mean absolute error was 0.18 eV (20% of the mean size) in rev-vdW-DF2, 0.33 (37%) in r²SCAN+rVV10, 0.18 (21%) in optB88-vdW and 0.27 (30%) in RPBE. These are too few for a pass.", "A lower arrangement may exist. A fragment that is no step's reactant has seldom had such a start.", "Of 161 random states and tops on covered faces, a search twice as long from another seed found one lower by over 0.1 eV for 29 (18%), by 1.12 eV at most, and only a higher one for 25. It found one for 1 of the 2 that had none.", "In 14 random cases with no spin in the narrower cells, VASP's r²SCAN+rVV10 gave the saddles' heights over their two ends within 0.008 eV of this program's on average (1.0% of their mean size), and 0.04 eV at worst."], "search": "The learned potential PET-MAD relaxed 62 starts, and then 32 changes to the lowest. Some were set aside, as a spectator rose out of contact with the slab (8 starts). Another learned potential relaxed the lowest again. DFT relaxed 5 of the proposed structures.", "reaction": "Ta(solid) + HF(g) → TaF* + 0.5 H2(g)", "its_energy_eV": {"covered": {"rev-vdW-DF2": -1.52, "r²SCAN+rVV10": -1.66, "optB88-vdW": -1.61, "RPBE": -1.39, "range": "0.27 eV, 17% of their mean size (0.14 eV without RPBE)", "signs": "agree"}, "clean": {"rev-vdW-DF2": -1.62, "r²SCAN+rVV10": -1.83, "optB88-vdW": -1.65, "RPBE": -1.65}}, "rise_from_the_clean_face_eV": {"rev-vdW-DF2": 0.1, "r²SCAN+rVV10": 0.17, "optB88-vdW": 0.04, "RPBE": 0.26, "range": "0.22 eV, 154% of their mean size (0.13 eV without RPBE)", "signs": "agree"}, "in_rev-vdW-DF2": {"bonded": "Ta to 5 Si and 2 Ta; Ta to a spectator's Cl", "bonded_on_the_clean_face": "Ta to 5 Si and 2 Ta", "bonds_to_the_slab_Å": {"Ta1–Si(s)": [2.51, 2.62, 2.73, 2.73, 3.21], "Ta1–Ta(s)": [2.98, 3.33]}, "own_bonds_Å": {"Ta1–F2": 1.9}, "bader_charge_e": 0.82, "bader_charges_e": {"Ta1": 1.48, "F2": -0.66}, "work_function_eV": {"the_layer_alone": 4.86, "with_it": 5.08}, "wavenumbers_cm-1": "77 101 119 141 152 605", "to_the_nearest_spectators_Å": ["Ta1–Cl(l) 2.51", "Ta1–Cl(l) 3.38", "Ta1–Cl(l) 4.20"], "structure_Å": "Ta1 0.00 0.00 0.89; F2 -0.23 -0.87 2.57; Si(s) -0.25 -0.09 -1.71; Ta(s) 0.61 2.40 -0.78; Ta(s) -2.61 -1.10 -0.86; Si(s) 1.53 -1.56 -0.74; Si(s) 2.52 0.61 0.04; Si(s) -0.91 -2.89 -0.16; Si(s) -1.92 1.31 -0.06; Cl(l) 0.41 2.28 1.85; Cl(l) 3.15 0.31 2.06; Cl(l) -3.91 -1.42 1.45"}, "run_times": ["a search for a fragment's layers with the learned potential PET-MAD (108 atoms): 3,490 s on 16 vCPUs (AMD EPYC).", "anneals by molecular dynamics, and relaxations with a learned potential, and not DFT (93 atoms): 121 s on one shared H100.", "relaxations with a learned potential, and not DFT, 2 runs (93 to 95 atoms): 1 to 2 s each on one shared H100.", "rev-vdW-DF2 relaxation of a slab in our DFT code, 10 runs (93 to 95 atoms): 119 to 244 s each on 16 vCPUs (AMD EPYC, Intel Xeon).", "rev-vdW-DF2 single point on a slab in our DFT code, with a search for lower electronic states, 4 runs (93 to 95 atoms): 31 to 498 s each on 16 vCPUs (AMD EPYC, Intel Xeon).", "a search for a fragment's poses with the learned potential PET-MAD (89 atoms): 149 s on 16 vCPUs (AMD EPYC).", "a search for a fragment's poses among spectators with the learned potential PET-MAD (95 atoms): 312 s on 16 vCPUs (Intel Xeon).", "r²SCAN+rVV10 single point on a slab in our DFT code, with a search for lower electronic states, 2 runs (93 to 95 atoms): 167 to 186 s each on 16 vCPUs (AMD EPYC).", "optB88-vdW single point on a slab in our DFT code, with a search for lower electronic states, 2 runs (93 to 95 atoms): 79 to 135 s each on 16 vCPUs (AMD EPYC).", "RPBE single point on a slab in our DFT code, with a search for lower electronic states, 2 runs (93 to 95 atoms): 46 to 93 s each on 16 vCPUs (AMD EPYC).", "rev-vdW-DF2 force constants of an adsorbate by finite differences in our DFT code (95 atoms): 361 s on 16 vCPUs (Intel Xeon)."]}